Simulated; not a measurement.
{"material": "amorphous SiO₂/largely crystalline HfO₂ with an oxide layer of 50% Ge and 50% Sr", "family": "dipole layers between amorphous silica and largely crystalline hafnia", "design": {"dopant": "Ge", "codopant": "Sr", "share": 50}, "added_cations_1e14_per_cm2": {"Ge": 3.63, "Sr": 3.63}, "method": "Learned potentials made this structure. NEP89 quenched the two films, and PET-MAD relaxed them, and then, with every mass set to 25 u, melted the middle of the stack at 5000 K, held it at 3200 K for 4.5 ps, cooled it to 1400 K in 9 ps and then to 100 K, and relaxed it. r²SCAN at 500 eV (PAW, Γ point, dipole correction) then relaxed it for up to 12 steps, towards 0.12 eV/Å. Atoms tagged 0 stayed where the potentials put them, and those tagged 2 moved as one body. The undoped stacks' and crystalline oxides' values were calculated beforehand in the DFT code, with the same PAW files. A threshold shift is the vacuum step of a blank, which is the same stack with a layer of HfO₂, less this stack's.", "check_against_measurements": "This method missed its check: for six elements, differences between mean shifts were 0.32 V off, where 0.25 was allowed and predicting no change gives 0.44. That supports a large change's direction, and not its size. The other quantities are unchecked. No measured shift was compared for Ge. Measured with Sr alone, in other stacks: the most negative of five caps of unknown dose (Kirsch et al., Applied Physics Letters, 2008), whose shifts were 0.25 to 0.6 V in size (Sivasubramani et al., VLSI Symposium 2007).", "limits": "There is no silicon channel, gate metal or fixed charge, and the layer was put at the interface by hand. The potentials have no explicit long-range electrostatics. PET-MAD's energies favour large dipoles more than r²SCAN's do, so it probably exaggerates differences between layers. The slab's free faces can set its gap. The melt's height is fixed by an assumed volume for each oxide, which the added thickness mostly repeats.", "note": "This is one small glass. Its step scatters from glass to glass by 0.6 to 1.2 V, depending on the layer, so only the mean of many is a prediction. A state's shares are as the DFT code divides it among the atoms, and another division would give other shares.", "zero_of_the_shifts": "The blank only adds HfO₂ to HfO₂, which should shift nothing, yet its vacuum step lies 0.26 ± 0.05 V from that of the stack with no layer, for an unknown cause. So the zero of these shifts is unsure by about that much, and those from the blank were mostly more negative than the measured ones.", "threshold_shift_of_all_cells_V": {"mean": -0.64, "standard_error": 0.074, "cells": 128, "mean_from_the_stack_with_no_layer": -0.375}, "r2SCAN": {"vacuum_step_hafnia_less_silica_eV": -1.469, "slab_gap_eV": 3.913, "highest_filled_state_shares": {"O": 0.94, "Si": 0.04, "Hf": 0.0, "Ge": 0.0, "Sr": 0.01}, "lowest_empty_state_shares": {"O": 0.41, "Si": 0.0, "Hf": 0.59, "Ge": 0.0, "Sr": 0.0}, "threshold_shift_V": 0.203, "largest_force_left_eV_per_angstrom": 0.065, "dopants": {"Ge": {"effective_coordination_number": 4.13, "oxygen_bond_angstrom": 1.769, "share_of_its_oxygens_on_Si": 0.29, "share_of_its_oxygens_on_Hf": 0.65}, "Sr": {"effective_coordination_number": 5.53, "oxygen_bond_angstrom": 2.533, "share_of_its_oxygens_on_Si": 0.55, "share_of_its_oxygens_on_Hf": 0.5}}, "Si_O_Si_bridges": 42, "oxygens_on_one_Si": 12, "O_O_bonds": 0}, "structure_from_the_learned_potentials": {"cell_angstrom": [10.5, 10.5, 29.0], "elements": "O O Si O O O O O O Si Si O Si Si Si O O O Si O O O Si O O O Si Si O O Si O O O Si O Si O O Si O O O O O Si O Si O Si Si O O Si Si Si O O O O O Si O O O O Si Si O O O O Hf O O Hf Hf O O Hf O O O Hf O O O O O O O O O Hf O O O Hf Hf O O Hf O Hf O O Hf O Hf O Hf O O O Hf O Hf Hf O O O O O Hf Hf O Hf Hf Hf Hf O O O O O O Hf O O O O Hf O O O O O Ge Sr Ge O O O O Sr O Ge O Ge O Sr O O Sr", "tags": "01111011100000101111101111100001011011100010001001100011011011101101010121122121111122211211222211222111122221212111122222112112111111221122222211111111111111111111", "positions_angstrom": [[4.499, 5.243, 8.171], [1.077, 4.932, 11.721], [5.386, 4.389, 12.374], [8.116, 6.802, 14.096], [1.826, 7.616, 11.308], [5.368, 9.921, 8.001], [6.969, 4.67, 12.801], [9.024, 0.571, 10.3], [0.143, 6.437, 9.779], [0.792, 3.009, 8.822], [7.914, 2.068, 6.547], [8.447, 5.785, 8.681], [2.76, 0.124, 5.807], [0.438, 2.083, 6.037], [9.058, 6.722, 9.881], [2.792, 8.955, 5.394], [4.381, 4.794, 13.546], [8.832, 8.338, 9.719], [1.427, 6.148, 10.692], [8.583, 6.252, 11.394], [0.641, 9.647, 10.09], [0.823, 3.657, 5.652], [5.097, 7.845, 11.676], [5.877, 1.133, 10.001], [9.472, 9.184, 12.146], [7.678, 2.77, 10.86], [1.169, 3.274, 11.711], [3.788, 9.513, 8.195], [1.086, 4.467, 8.103], [6.609, 2.054, 5.542], [2.963, 7.455, 6.224], [4.732, 7.267, 10.207], [4.731, 3.863, 5.917], [5.315, 2.744, 12.16], [4.294, 5.741, 9.718], [4.02, 1.155, 5.388], [0.477, 5.16, 16.138], [1.966, 4.471, 16.292], [6.241, 6.975, 12.327], [8.201, 5.135, 7.224], [9.337, 1.757, 5.794], [6.716, 5.608, 6.655], [10.12, 2.6, 11.827], [8.079, 3.522, 7.251], [2.84, 0.066, 7.426], [6.01, 0.874, 8.417], [5.059, 4.842, 10.824], [5.057, 2.26, 6.075], [9.622, 5.495, 6.453], [9.147, 2.165, 10.569], [6.421, 1.886, 11.328], [3.342, 8.028, 7.701], [1.396, 0.926, 5.347], [5.08, 5.308, 6.642], [2.012, 9.181, 10.777], [7.575, 6.171, 12.664], [7.493, 1.018, 7.738], [1.679, 2.822, 10.178], [0.423, 3.01, 18.34], [1.676, 6.366, 6.241], [2.706, 5.66, 9.869], [6.149, 10.115, 13.021], [9.755, 3.008, 9.35], [4.261, 6.503, 5.844], [3.254, 9.513, 9.769], [0.08, 5.639, 17.701], [0.707, 5.04, 6.591], [9.573, 9.544, 10.628], [0.707, 1.94, 7.619], [1.862, 2.736, 13.016], [5.08, 1.998, 7.688], [6.968, 0.865, 12.462], [9.171, 4.568, 22.114], [5.67, 10.043, 19.921], [5.993, 7.874, 16.217], [3.92, 1.981, 23.22], [7.42, 1.982, 23.222], [2.205, 1.967, 19.656], [5.669, 5.93, 23.595], [9.488, 8.978, 18.092], [9.591, 7.498, 19.482], [5.665, 7.299, 19.57], [3.795, 7.587, 17.948], [1.546, 10.481, 16.365], [0.416, 8.704, 21.838], [9.172, 3.126, 23.644], [3.919, 8.704, 21.835], [3.978, 7.882, 12.918], [2.217, 1.808, 16.451], [3.924, 5.982, 21.636], [4.103, 4.84, 17.857], [5.669, 2.781, 16.186], [7.414, 8.702, 21.837], [9.164, 9.816, 22.121], [7.418, 5.984, 21.636], [9.165, 0.682, 23.594], [2.206, 4.773, 19.81], [0.551, 6.111, 19.585], [5.667, 9.82, 22.124], [7.424, 3.453, 21.828], [2.169, 3.123, 23.638], [0.263, 1.307, 19.558], [4.133, 2.333, 18.121], [5.722, 3.62, 18.292], [9.251, 4.966, 19.947], [0.42, 5.984, 21.635], [5.672, 4.57, 22.113], [5.668, 0.685, 23.601], [0.416, 7.227, 23.224], [9.106, 10.164, 19.84], [3.918, 7.228, 23.224], [0.753, 6.332, 15.105], [9.164, 8.372, 23.649], [5.574, 4.79, 20.006], [9.131, 3.861, 18.145], [3.701, 10.031, 17.988], [7.58, 6.53, 19.53], [0.418, 1.98, 23.218], [2.168, 5.928, 23.591], [3.922, 3.452, 21.826], [2.168, 0.681, 23.591], [0.416, 0.733, 21.635], [7.566, 8.289, 18.428], [7.392, 0.992, 19.504], [7.414, 7.228, 23.225], [9.749, 4.057, 16.058], [2.414, 3.32, 17.944], [2.168, 9.815, 22.119], [5.607, 8.783, 18.087], [3.976, 6.079, 19.468], [2.646, 9.108, 15.036], [9.007, 2.28, 19.77], [2.201, 9.961, 19.978], [5.81, 2.155, 19.8], [3.926, 0.733, 21.637], [2.168, 8.371, 23.647], [3.97, 0.936, 19.538], [8.886, 8.507, 16.143], [7.415, 0.734, 21.638], [0.42, 3.453, 21.824], [5.665, 8.374, 23.653], [2.172, 4.567, 22.113], [9.168, 5.93, 23.593], [5.67, 3.128, 23.639], [7.586, 2.502, 17.833], [2.274, 9.97, 12.212], [1.139, 8.64, 17.588], [6.906, 1.569, 16.378], [3.752, 2.57, 14.458], [3.346, 9.446, 13.492], [10.496, 0.324, 17.806], [6.982, 9.267, 14.067], [0.363, 0.089, 14.942], [7.396, 5.133, 18.105], [10.469, 8.357, 14.031], [2.187, 7.318, 19.8], [7.438, 8.058, 15.246], [4.693, 0.099, 13.716], [2.527, 8.713, 18.703], [5.659, 9.354, 11.654], [3.386, 6.401, 15.271], [6.64, 0.198, 17.579], [7.999, 1.248, 15.175], [9.971, 2.183, 14.33]]}, "structure_after_r2SCAN": {"cell_angstrom": [10.5, 10.5, 29.0], "elements": "O O Si O O O O O O Si Si O Si Si Si O O O Si O O O Si O O O Si Si O O Si O O O Si O Si O O Si O O O O O Si O Si O Si Si O O Si Si Si O O O O O Si O O O O Si Si O O O O Hf O O Hf Hf O O Hf O O O Hf O O O O O O O O O Hf O O O Hf Hf O O Hf O Hf O O Hf O Hf O Hf O O O Hf O Hf Hf O O O O O Hf Hf O Hf Hf Hf Hf O O O O O O Hf O O O O Hf O O O O O Ge Sr Ge O O O O Sr O Ge O Ge O Sr O O Sr", "tags": "01111011100000101111101111100001011011100010001001100011011011101101010121122121111122211211222211222111122221212111122222112112111111221122222211111111111111111111", "positions_angstrom": [[4.499, 5.243, 8.171], [1.053, 4.926, 11.617], [5.493, 4.28, 12.289], [8.366, 6.538, 13.874], [1.762, 7.599, 11.356], [5.368, 9.921, 8.001], [7.089, 4.519, 12.641], [9.089, 0.556, 10.242], [0.277, 6.49, 9.596], [0.792, 3.009, 8.822], [7.914, 2.068, 6.547], [8.447, 5.785, 8.681], [2.76, 0.124, 5.807], [0.438, 2.083, 6.037], [9.187, 6.707, 9.799], [2.792, 8.955, 5.394], [4.546, 4.662, 13.496], [8.919, 8.319, 9.759], [1.463, 6.15, 10.627], [8.878, 6.088, 11.292], [0.724, 9.667, 10.1], [0.823, 3.657, 5.652], [5.413, 7.771, 11.416], [5.878, 1.066, 9.998], [9.588, 9.265, 12.169], [7.693, 2.718, 10.763], [1.187, 3.275, 11.655], [3.788, 9.513, 8.195], [1.086, 4.467, 8.103], [6.609, 2.054, 5.542], [2.963, 7.455, 6.224], [4.992, 7.222, 9.962], [4.731, 3.863, 5.917], [5.37, 2.642, 12.09], [4.385, 5.724, 9.692], [4.02, 1.155, 5.388], [0.777, 4.597, 15.783], [2.282, 3.958, 15.998], [6.533, 6.854, 12.038], [8.201, 5.135, 7.224], [9.337, 1.757, 5.794], [6.716, 5.608, 6.655], [10.158, 2.567, 11.77], [8.079, 3.522, 7.251], [2.84, 0.066, 7.426], [6.01, 0.874, 8.417], [5.117, 4.787, 10.78], [5.057, 2.26, 6.075], [9.622, 5.495, 6.453], [9.176, 2.148, 10.521], [6.493, 1.797, 11.291], [3.342, 8.028, 7.701], [1.396, 0.926, 5.347], [5.08, 5.308, 6.642], [2.072, 9.15, 10.791], [7.775, 5.966, 12.464], [7.493, 1.018, 7.738], [1.711, 2.812, 10.139], [0.754, 2.455, 18.034], [1.676, 6.366, 6.241], [2.811, 5.727, 9.917], [6.39, 9.956, 12.868], [9.759, 3.036, 9.327], [4.261, 6.503, 5.844], [3.312, 9.449, 9.779], [0.34, 5.073, 17.337], [0.707, 5.04, 6.591], [9.655, 9.552, 10.63], [0.707, 1.94, 7.619], [1.938, 2.701, 12.907], [5.08, 1.998, 7.688], [7.117, 0.806, 12.412], [9.516, 3.932, 21.734], [5.999, 9.441, 19.568], [6.272, 7.404, 15.909], [4.264, 1.345, 22.839], [7.764, 1.346, 22.841], [2.548, 1.366, 19.301], [6.013, 5.294, 23.214], [9.837, 8.407, 17.769], [9.934, 6.904, 19.151], [6.016, 6.682, 19.222], [4.135, 7.018, 17.63], [1.938, 9.924, 16.121], [0.76, 8.068, 21.458], [9.517, 2.49, 23.263], [4.264, 8.068, 21.455], [4.221, 7.729, 12.541], [2.517, 1.286, 16.131], [4.268, 5.346, 21.256], [4.456, 4.289, 17.474], [6.0, 2.222, 15.813], [7.758, 8.066, 21.456], [9.509, 9.18, 21.741], [7.762, 5.348, 21.256], [9.51, 0.046, 23.214], [2.549, 4.168, 19.428], [0.875, 5.51, 19.214], [6.012, 9.184, 21.744], [7.768, 2.818, 21.448], [2.513, 2.487, 23.257], [0.59, 0.747, 19.226], [4.461, 1.77, 17.771], [6.056, 3.038, 17.911], [9.59, 4.364, 19.575], [0.764, 5.348, 21.254], [6.017, 3.934, 21.732], [6.013, 0.049, 23.22], [0.761, 6.591, 22.844], [9.44, 9.574, 19.488], [4.262, 6.592, 22.844], [1.005, 5.812, 14.797], [9.508, 7.736, 23.268], [5.902, 4.172, 19.635], [9.458, 3.277, 17.75], [4.0, 9.46, 17.633], [7.941, 5.929, 19.166], [0.762, 1.344, 22.838], [2.512, 5.292, 23.21], [4.266, 2.816, 21.446], [2.512, 0.045, 23.211], [0.76, 0.097, 21.254], [7.91, 7.691, 18.081], [7.726, 0.414, 19.141], [7.759, 6.592, 22.845], [10.098, 3.443, 15.699], [2.738, 2.769, 17.626], [2.512, 9.179, 21.739], [5.946, 8.208, 17.789], [4.328, 5.48, 19.113], [3.11, 8.613, 14.876], [9.323, 1.697, 19.414], [2.537, 9.35, 19.63], [6.144, 1.555, 19.436], [4.27, 0.097, 21.257], [2.512, 7.735, 23.267], [4.31, 0.356, 19.17], [9.183, 8.162, 15.83], [7.76, 0.098, 21.257], [0.764, 2.817, 21.444], [6.009, 7.739, 23.273], [2.516, 3.931, 21.732], [9.513, 5.294, 23.212], [6.015, 2.492, 23.259], [7.907, 1.916, 17.478], [2.45, 9.883, 12.218], [1.455, 8.012, 17.265], [7.211, 0.989, 16.032], [3.897, 2.35, 14.258], [3.613, 9.181, 13.328], [10.862, -0.255, 17.499], [7.118, 8.992, 13.884], [0.81, -0.551, 14.662], [7.733, 4.554, 17.734], [10.707, 7.823, 13.691], [2.523, 6.705, 19.454], [7.699, 7.775, 14.992], [4.91, -0.119, 13.532], [2.849, 8.112, 18.369], [6.004, 9.26, 11.439], [3.644, 6.077, 15.202], [6.938, -0.378, 17.244], [8.39, 0.642, 14.928], [10.34, 1.488, 14.028]]}, "run_times": ["melt and quench of 2 cells with the learned potential PET-MAD, 64 runs (164 atoms): 3,518 to 6,139 s each on 4 vCPUs (AMD EPYC).", "r²SCAN relaxation, 128 runs (164 atoms): 112 to 991 s each on 16 vCPUs (AMD EPYC, Intel Xeon).", "HSE06 single point, 4 runs (164 atoms): 433 to 729 s each on 16 vCPUs (AMD EPYC, Intel Xeon)."]}